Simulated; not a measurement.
{"formula": "FrPdF5", "space_group": "Imma", "property": "band gap", "method": {"name": "HSE06, without phonons or spin–orbit coupling, but for the values that name the coupling", "program": "dft", "known_error": "We have no test on such crystals, and in our tests on nine compounds of Pd, Pt or Ir without moments, none an oxide, fluoride or chloride, HSE06 missed the measured gap by 0.3 eV on average, either way."}, "notes": ["The change that spin–orbit coupling makes to the gap is from HSE06 made self-consistent with it.", "Coordinates of k are in the reciprocal axes of the conventional cell.", "The remaining notes are on the crystal's structure and ground state.", "Nearly all the compounds of Fr from which the hull is built are copies of like elements' compounds, so a missing competing phase is likelier than usual."], "structure": {"cell": {"a": 7.56, "b": 8.652, "c": 8.501}, "sites": [["Fr", "4e", 0, 0.25, 0.7206], ["Pd", "4c", 0.25, 0.25, 0.25], ["F", "4e", 0, 0.25, 0.3191], ["F", "8g", 0.25, 0.0298, 0.25], ["F", "8i", 0.1982, 0.25, 0.0308]], "relaxed_in": "r²SCAN", "starting_structure": "a guess, made by putting other elements into another crystal's structure, with its cell estimated from like compounds, by learned potentials and a fit to DFT's volumes"}, "values": {"band_gap_eV": 2.08, "gap_type": "direct", "valence_top_at": "Γ", "conduction_bottom_at": "Γ", "least_direct_gap_eV": 2.08, "band_gap_with_spin_orbit_eV": 2.07, "gap_type_with_spin_orbit": "indirect, but nearly direct", "least_direct_gap_with_spin_orbit_eV": 2.08}, "ground_state": {"method": "r²SCAN", "program": "dft", "energy_above_hull_meV_per_atom": 48, "band_gap_eV": 0.45, "band_gap_with_spin_orbit_eV": 0.46, "magnetic_order": "none"}, "notes_on_the_results": {"notes": ["The conduction bands are as low at a point near k = (0, 0, 0.44), to within 0.01 eV."]}, "run_times": {"this_property": ["HSE06 single point with band energies (14 atoms, 4×4×4 k-mesh, bands at 1 k-point): 12 s on 32 vCPUs (AMD EPYC).", "HSE06 single point with band energies (14 atoms, 16 k-points, bands at 1 k-point): 7 s on 16 vCPUs (AMD EPYC).", "HSE06+SOC single point with band energies (14 atoms, 16 k-points, bands at 1 k-point): 2.3 min on 32 vCPUs (AMD EPYC).", "Together these used 81 vCPU-minutes."]}}